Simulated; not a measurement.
{"formula": "CrPd4Pt", "space_group": "Pmmm", "property": "magnetic moments under pressure", "method": {"name": "r²SCAN, from cells of slightly less and more volume with the shape and atoms relaxed, at 0 K", "program": "dft", "known_error": "In our tests of r²SCAN on three strongly magnetic metals, the net moment's fall with pressure was within 12% of the measured one in two of them, but three times too small in YFe₂, and in 29 crystals whose d ln m/d ln V was 1 or more, another meta-GGA found no magnetic order in half, and typically differed by a factor of two in the rest."}, "notes": ["The values leave out spin–orbit coupling.", "The remaining notes are on the crystal's structure and ground state.", "r²SCAN puts the magnetic metals Cr, Fe and Co too low in energy beside many of their compounds, so one that has been made can seem unstable, most of all where that element is among its competing phases.", "r²SCAN can give a metal moments that are too large, or that the real one lacks, and can choose the wrong order."], "caution": "Some of these results are doubtful; see the notes after them.", "structure": {"cell": {"a": 2.768, "b": 3.876, "c": 8.277}, "sites": [["Cr", "1a", 0, 0, 0], ["Pd", "2q", 0, 0, 0.3301], ["Pd", "2t", 0.5, 0.5, 0.1618], ["Pt", "1h", 0.5, 0.5, 0.5]], "relaxed_in": "r²SCAN", "starting_structure": "a calculated one from the Alexandria database"}, "values": {"log_moment_slope_with_log_volume": 0.8, "hydrostatic_bulk_modulus_GPa": 186}, "ground_state": {"method": "r²SCAN", "program": "dft", "energy_above_hull_meV_per_atom": 58, "magnetic_order": "antiferromagnetic"}, "notes_on_the_results": {"notes": ["With 2% less and more volume (steps of 0.02 in ln V), and the shape and atoms relaxed, in the same magnetic order, the pressure changes by +3.92 and −3.52 GPa, which is a bulk modulus of 186 GPa. Each 1% of volume changes a by 0.34%, b by 0.34% and c by 0.33%.", "The integral of the spin density's size, which is 0.65 μB per atom, changes by −1.62% when squeezed and by +1.57% when stretched, so d ln m/d ln V is 0.80.", "Its elastic constants didn't settle whether the structure is mechanically stable, and these results are for it with its symmetry kept."]}, "run_times": {"this_property": ["r²SCAN relaxation in a fixed cell, 8 runs (12 atoms, 486 k-points, spin-polarised): from 40 s (1 step) to 1.8 min (3 steps) on 16 vCPUs (Intel Xeon), summing to 8.5 min."]}}